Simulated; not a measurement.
{"formula": "Y12Cu6Al", "space_group": "Im-3", "property": "Bader charges", "method": {"name": "r²SCAN, with Bader's analysis of the density", "program": "our DFT code", "known_error": "In our tests on over 100 crystals, our DFT code's and VASP's mean charges of an element differed by 0.01 e in the median, and by about 0.3 e at most, in perchlorates, where our DFT code's match a calculation with all the electrons."}, "notes": ["A Bader charge is not an oxidation state: in a salt it's usually smaller, and in an alloy it also counts how the atoms share the space.", "Our own script averages the atoms' charges, and gives any maximum of the density on a bond between two like atoms of a non-metal or metalloid to those atoms.", "Electrons between the atoms, as in an electride, count as an atom's unless the density has a maximum there."], "caution": "Some of these results are doubtful; see the notes after them.", "values": {"mean_charges_e": {"Y": null, "Cu": -1.85, "Al": -2.62}, "mean_basin_volumes_Å3": {"Y": 20.9, "Cu": 27.9, "Al": 47.1}, "electrons_outside_the_atoms_per_formula_unit": null}, "structure": {"cell": {"a": 9.857}, "sites": [["Y", "24g", 0, 0.1873, 0.2981], ["Cu", "12e", 0.1232, 0, 0.5], ["Al", "2a", 0, 0, 0]], "relaxed_in": "r²SCAN", "starting_structure": "a calculated one from the Alexandria database"}, "ground_state": {"method": "r²SCAN", "program": "our DFT code", "energy_above_hull_meV_per_atom": 6, "magnetic_order": "none"}, "notes_on_the_results": {"notes": ["The density has maxima away from the nuclei, whose 1.28 electrons per formula unit belong to no atom.", "Some are so faint that a small change of the density could remove them. Y has +1.25 e with them and about +1.15 without, so its charge is not settled.", "The basins leave out 3% of the cell, where the density is under 0.001 electrons per bohr³ or belongs to no atom."]}, "run_times": {"this_property": ["Our DFT code, r²SCAN single point with Bader charges (19 atoms, 6×6×6 k-mesh): 16 s on 16 vCPUs (Intel Xeon)."]}}